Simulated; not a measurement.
{"formula": "Sr(N3)2", "space_group": "Fddd", "property": "the electronic and static permittivities, Born charges and optical vibrations at Γ", "method": {"name": "the dielectric response, starting from the crystal as relaxed in PBE", "program": "our DFT code", "run_in": "PBE", "as_run": ["Our DFT code calculated the response to a field and the vibrations at Γ by perturbation theory in PBE, for the relaxed crystal."], "by_quantity": ["birefringence: PBE, of the electrons alone, at long wavelengths; in size", "refractive index: PBE, of the electrons alone, at long wavelengths"], "in_general": "Perturbation theory gives the electronic permittivity and, except in most magnets, the Born charges. Where it can't take the ground state's functional, another stands in. Harmonic vibrations give the ions' part. Against measurements, r²SCAN's electronic permittivity was typically 5% off (HSE06's 2%), at worst 31% high or 66% low, and the top frequency 3%. Across 120 crystals, r²SCAN's static permittivity was typically 4% off below 20, and 21% above. Our DFT code gives the electrons' response and force constants. A repeat uses VASP. Our own scripts take slopes where runs give only forces or Berry phases, impose symmetry and sum rules, find the modes, and apply Gonze and Lee's formulas."}, "notes": ["Our DFT code calculated the response to a field and the vibrations at Γ by perturbation theory in PBE, for the relaxed crystal."], "structure": {"origin_choice": 2, "cell": {"a": 6.173, "b": 11.639, "c": 12.135}, "sites": [["Sr", "8a", 0.125, 0.125, 0.125], ["N", "16g", 0.125, 0.125, 0.4989], ["N", "32h", 0.0243, 0.3116, 1.0001]], "relaxed_in": "PBE", "starting_structure": "a measured one from the Crystallography Open Database"}, "values": {"electronic_permittivity": 2.88, "static_permittivity": 6.9, "refractive_index": 1.698, "birefringence": 0.388, "lowest_optical_vibration_at_Γ_in_cm⁻¹": 66, "highest_vibration_at_Γ_without_the_longitudinal_shift_in_cm⁻¹": 2132, "highest_vibration_at_Γ_with_the_longitudinal_shift_in_cm⁻¹": 2194}, "notes_on_the_results": {"notes": ["Electronic permittivity ε∞, with the ions held: 3.53 along a, 2.90 along b and 2.22 along c, with a mean of 2.88. Well below the gap and above the vibrations, the mean gives a refractive index of 1.698, and the birefringence is 0.388.", "Born charges in e, as means over directions: Sr +2.79 (principal values +2.30, +2.79 and +3.28), N1 +1.15 (principal values −0.08, −0.02 and +3.54), N2 −1.27 (principal values −2.67, −0.74 and −0.40).", "Static permittivity, with the ions free and the cell held: 8.83 along a, 6.81 along b and 5.16 along c, with a mean of 6.93. Of the 4.05 that the ions add to the mean, 1.68 comes from the vibration at 161 cm⁻¹ (kinetic energy 52% N and 48% Sr), 1.04 from that at 143 cm⁻¹ (61% N and 39% Sr) and 0.89 from that at 132 cm⁻¹ (53% N and 47% Sr). The polar vibrations' mean frequency, weighted by what each adds and taken over inverse squares, is 153 cm⁻¹.", "Optical vibrations at Γ, without the longitudinal shift, run from 66 to 2132 cm⁻¹, and number 39. The lowest one's kinetic energy is 100% N, and the highest one's 100% N. With the field that a long polar wave brings, the highest frequency in any direction is 2194 cm⁻¹."]}, "run_times": {"this_calculation": ["Our DFT code, PBE DFPT Γ-point phonons, permittivity and Born charges with their ground state (14 atoms, 45 k-points, 96-point k-mesh for the field's response in a reduced basis): 39 s on 16 vCPUs (AMD EPYC)."]}}